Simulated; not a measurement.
{"formula": "GaHfF5", "space_group": "C2/c", "property": "elastic stiffness", "method": {"name": "r²SCAN, from the stresses under small strains with the atoms relaxed, at 0 K", "program": "dft", "known_error": "In our tests of r²SCAN on semiconductors and insulators without moments, the bulk modulus was typically 6% from the measured one (167 crystals), and the shear modulus 4%, mostly too high (57)."}, "notes": ["The values leave out spin–orbit coupling.", "The remaining notes are on the crystal's structure and ground state.", "The gap of a halide in r²SCAN is typically 25 to 35% too narrow, by our tests."], "caution": "Some of these results are doubtful; see the notes after them.", "values": {"bulk_modulus_GPa": null, "shear_modulus_GPa": null, "young_modulus_GPa": null, "poisson_ratio": null, "elastically_stable": null, "elastic_constants_GPa": null, "density_g_per_cm3": 4.68}, "structure": {"cell": {"a": 8.236, "b": 7.667, "c": 7.874, "beta": 101.73}, "sites": [["Ga", "4e", 0, 0.4652, 0.25], ["Hf", "4a", 0, 0, 0], ["F", "4e", 0, 0.9165, 0.25], ["F", "8f", 0.0661, 0.2351, 0.0988], ["F", "8f", 0.235, 0.0642, 0.5301]], "relaxed_in": "r²SCAN", "starting_structure": "a calculated one from the Alexandria database"}, "ground_state": {"method": "r²SCAN", "program": "dft", "energy_above_hull_meV_per_atom": 158, "magnetic_order": "none"}, "notes_on_the_results": {"notes": ["A strain of about 1% moves atoms by up to 0.48 Å, and that cell ends about 4 meV per atom below the relaxed crystal. So the crystal is unstable, or only a small barrier keeps it from a lower structure, and there are no reliable elastic constants. Atoms of the site F3, counting that element's sites in the structure's order, move furthest, one of them roughly along c, under the strain ε₁ = +0.1%, ε₃ = −0.1%, ε₄ = +0.1%, ε₅ = +1.5%, ε₆ = −1.5% (x along a and y in the plane of a and b).", "A linear fit to the stresses all the same gives, in GPa, C₁₁ = 17.9, C₁₂ = 1.2, C₁₃ = 2.8, C₂₂ = 24.1, C₂₃ = 8.2, C₃₃ = 79.8, C₄₄ = −32.8, C₅₅ = 8.0, C₆₆ = 4.5, C₁₅ = 10.5, C₂₅ = −3.2, C₃₅ = −9.2, C₄₆ = 17.3 (atoms relaxed under strains of about 1%, x along a and y in the plane of a and b). By those the crystal would be mechanically unstable, but such a fit can't show that it is. These numbers may be far off, and don't count as results.", "That fit includes the lower structure's stress, so its numbers aren't this crystal's.", "The remaining notes are on the crystal's structure and ground state.", "The crystal's relaxation moved far from the starting structure."]}, "run_times": {"this_property": ["r²SCAN relaxation in a fixed cell for the elastic constants, 8 runs (14 atoms, 75 k-points): from 10 s (4 steps) to 32 s (9 steps) on 16 vCPUs (AMD EPYC), summing to 2.6 min."]}}